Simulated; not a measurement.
{"formula": "LaSbO4", "space_group": "P2_1/c", "property": "point defect", "of": {"defect": "W on Sb's site"}, "method": {"name": "r²SCAN supercell at one k-point, searched from several starting structures in PBEsol, relaxed in VASP, given its energies by single points in our DFT code, corrected for its size, and set against HSE06's band edges", "program": "VASP 6.6.1 for the supercells' structures, with our DFT code for their energies, our DFT code for the band edges and the permittivity, and pydefect 0.10.1 for the correction", "known_error": "Twenty donors' levels were 0.15 eV from measured ones on average, but the seven deeper than 0.1 eV were 0.4 off and the worst 1.4; formation energies were 0.5 eV off for Schottky and Frenkel pairs, nearly all in halides, and a like calculation of neutral oxygen vacancies was 0.8 eV off. All those tests but the oxygen vacancies' had VASP's energies for the supercells, and not our DFT code's. The cells weren't relaxed again in our DFT code, which would usually change the energies only slightly. A capture's relaxation and emission peak are more sensitive to that."}, "notes": ["Charges from +1 to −1 were calculated, in a supercell of 96 atoms whose images lie 10.8 Å apart. There, at one mean-value k-point, away from Γ, VASP relaxed eleven defect structures with PBEsol, and then, with r²SCAN, the best at each charge that the defect held. A relaxation stops, often at its first step in the second functional, once it is predicted to gain under 4 meV more in the first or 8 meV in the second, and that gain is counted. One that runs out of steps may have up to 50 meV left. The size correction (after Kumagai and Oba) uses a static permittivity of 12.4 to 18.3 by axis.", "Where W has a partly filled d or f shell, its levels are less sure, since r²SCAN misplaces such a shell.", "Each charge's spin was chosen at a k-point that splits degenerate levels, and in PBEsol unless another came close there, so a higher one may be the true one. Only the nearest neighbours are listed, so longer bonds may be left out. HSE06 often makes so wide a gap too narrow, by a few tenths of an eV or, in the widest, by over 2 eV, so levels may lie further from one edge or both than is given, and one just inside the true gap may be missed. The edges' error also passes into the formation energies of charged states, and of those with a shallow or localised carrier.", "Spin–orbit coupling is left out, though it is strong in the 5d shell of W, so any level or spin that involves that shell is less sure.", "The remaining notes are on the crystal's structure and ground state.", "The gap in r²SCAN is typically 20 to 30% too narrow, by our tests."], "caution": "The crystal's structure or ground state is in some doubt; see the notes after the results.", "values": {"host_band_gap_eV": 4.96, "stable_charges": [1, -1], "further_charges_may_be_stable": true, "transition_levels": [{"charges": "+1/-1", "above_valence_band_eV": 3.96, "below_conduction_band_eV": 1.0}], "formation_energy_with_fermi_level_at_valence_band_top_eV": {"+1": -2.77, "0": 1.24, "-1": 5.15}, "formation_energy_with_fermi_level_in_mid_gap_eV": -0.29, "growth_for_these_energies": {"favours_the_defect": "most", "chemical_potentials_from_elements_at_0_K_eV": {"W": -3.62, "Sb": -0.45}, "in_equilibrium_with": ["solid La₃Sb₅O₁₂ from the Materials Project", "solid La₂W₂O₉ from the Materials Project", "solid La₂WO₆ from the Materials Project"]}, "capture_of_a_carrier": {"charge_before": -1, "captures": "hole", "zero_phonon_line_eV": 3.91, "relaxation_energy_eV": 1.87, "mean_phonon_energy_meV": 40, "huang_rhys_factor": 46.4, "classical_barrier_to_nonradiative_capture_eV": 0.56, "emission_peak_if_radiative_eV": 2.04, "emission_width_at_300_K_eV": 0.8}}, "structure": {"cell": {"a": 5.421, "b": 5.095, "c": 13.672, "beta": 109.52}, "sites": [["La", "4e", 0.1553, 0.1994, 0.1638], ["Sb", "4e", 0.4189, 0.2485, 0.4306], ["O", "4e", 0.0877, 0.1244, 0.333], ["O", "4e", 0.2563, 0.5638, 0.4722], ["O", "4e", 0.3632, 0.0714, 0.5552], ["O", "4e", 0.4948, 0.1045, 0.8136]], "relaxed_in": "r²SCAN", "starting_structure": "a calculated one from the Materials Project"}, "ground_state": {"method": "r²SCAN", "program": "our DFT code", "energy_above_hull_meV_per_atom": 0, "magnetic_order": "none"}, "notes_on_the_results": {"notes": ["Aligned by the mean electrostatic potential, HSE06's valence-band top lies 0.78 eV below r²SCAN's, and its conduction-band bottom 0.34 eV above r²SCAN's, whose gap is 3.84 eV with the supercell's settings. These values leave out spin–orbit coupling, which hardly changes the ground state's gap. Unless it is said below, a deep level stays put while those edges move, so its depth changes by that edge's shift.", "The formation energies and levels are from single points in our DFT code with r²SCAN, at the same k-point, on the structures that VASP relaxed: the perfect cell's and the defect's at charges of +1, 0 and −1. The elements' energies are our DFT code's too, as the chemical potentials are. The structures, the spins, the orbitals that decide which states count and the relaxation that follows a capture are VASP's. So are r²SCAN's own gap and band edges above, and the energy by which the perfect crystal traps a carrier, which therefore compares only roughly with the energies here.", "The level (+1/−1) takes more than one electron at once, but there the charge 0 lies 0.05 eV higher, so near that a negative U isn't shown.", "At a charge of +1, it has 6 O at 1.82 to 2.10 Å, where Sb had 6 O at 1.93 to 2.05 Å. At a charge of −1, it has 6 O at 1.85 to 2.15 Å, where Sb had 6 O at 1.93 to 2.05 Å.", "At a charge of −1 the defect can capture a hole from the valence-band top, which frees 3.91 eV. The atoms then move, and give 1.87 eV to phonons, so the emission peaks at 2.04 eV. Of that relaxation, 0.31 eV is the correction for the cell's size, mostly for the ions' polarisation beyond it. The motion and its forces are only those within the cell. By the forces that set off that motion, the phonons' mean energy is 40 meV, and so the Huang–Rhys factor is 46. That makes the band 0.65 eV wide at half its height in the cold, and 0.80 eV at 300 K. The two states' parabolas cross 0.56 eV up, which is the classical barrier to capture without light. Any error in HSE06's gap passes into these energies. This capture is at the level (0/−1), 3.91 eV above the valence-band top and 1.05 eV below the conduction-band bottom. That isn't among the levels above, since the state at a charge of 0 misses being stable by 0.05 eV where it comes nearest. In that state, with one unpaired electron and 77% of the atoms' spin on one W, it has 6 O at 1.84 to 2.09 Å, where Sb had 6 O at 1.93 to 2.05 Å. Stiff modes rule the phonons' mean energy, so the Huang–Rhys factor is a lower bound. This isn't the light of a transition within W's own d or f shells, which wasn't calculated. The hole is taken from its band's edge, though by this method it first traps itself in this crystal, by 0.83 eV, which would lower the zero-phonon line by as much. In our tests in GaN, this method's emission peaks were 0.15 to 0.9 eV too low.", "O₂ is taken as no richer than at 1000 K and 1 bar, and all else is at 0 K. With the Fermi level less than 2.77 eV above the valence-band top its energy is below zero, so it would form until it had pushed the Fermi level back.", "The remaining notes are on the crystal's structure and ground state.", "Only estimates put some other structures of this formula higher, so one may still be lower. They rest partly on a stored DFT result in ABINIT's r²SCAN, shifted by a fit to the scale of our DFT code's r²SCAN, and partly on a structure that a learned potential relaxed, and DFT didn't."]}, "run_times": {"this_property": ["Our DFT code, r²SCAN single point, 5 runs: from 17 s (24 atoms, 32 k-points) to 93 s (96 atoms, 1 k-point, charged cell) on 4 vCPUs, summing to 4.9 min.", "Our DFT code, HSE06 single point (24 atoms, 18 k-points): 1.7 min on 16 vCPUs (AMD EPYC).", "Our DFT code, r²SCAN single point with band energies (24 atoms, 60 k-points, bands at 4 k-points): 11 s on 16 vCPUs (AMD EPYC).", "Our DFT code, r²SCAN DFPT Γ-point phonons, permittivity and Born charges with their ground state (24 atoms, 32 k-points, further k-points of its own for the field's response): 80 s on 16 vCPUs (AMD EPYC).", "pydefect, finite-size charge corrections, 13 runs: 2 to 3 s each on 4 vCPUs, summing to 31 s.", "Its runs, timed or not, include those on the perfect crystal, and any on an element, but not those behind its hull of competing phases."]}}